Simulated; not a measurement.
{"formula": "C3H7NO2S", "space_group": "P2_1/c", "property": "relaxed structure and formation energy", "method": {"name": "r²SCAN+rVV10", "program": "dft", "known_error": "On molecular and organic crystals with hydrogen in our tests, none with a Hubbard U, it put 14 formation energies 0.1 eV per atom below their measured enthalpies, and made volumes 5% too small, on average. Its competing phases and elements may have used any of our builds. Put on one zero, their energies agreed within 0.13 meV per atom in nine of ten, but about one magnetic run in fifty ended in another state."}, "notes": ["The hull is built from a list of measured and predicted phases of these elements, in the same method. Most of those were relaxed by a learned potential and then loosely by DFT, which in a few left the potential's cell as it was.", "The formation energy leaves out zero-point energy, which matters with so much hydrogen, and in our tests those of compounds rich in N–H bonds lay 0.06 to 0.19 eV per atom below their measured enthalpies.", "The cohesive energy is relative to free atoms, and not to free molecules.", "An organic compound can lie far above the hull and still keep, since its bonds change only over high barriers.", "The groups are judged by their atoms' distances, and leave out bonds to metals.", "A label such as C1 counts that element's sites, in the structure's order.", "The formation energy is relative to graphite, H₂ molecules, O₂ molecules, N₂ molecules and orthorhombic S₈.", "Another structure of this formula may hold other molecules, as an isomer does, and then isn't a form of the same compound.", "In a crystal of molecules, the gap in r²SCAN+rVV10 was typically 35 to 45% narrower than by G₀W₀ in our tests."], "structure": {"cell": {"a": 12.453, "b": 4.635, "c": 9.764, "beta": 107.94}, "sites": [["C", "4e", 0.1413, 0.1336, 0.2268], ["C", "4e", 0.1984, 0.5493, 0.8604], ["C", "4e", 0.3096, 0.0965, 0.4391], ["H", "4e", 0.0399, 0.5951, 0.8848], ["H", "4e", 0.1263, 0.1354, 0.5057], ["H", "4e", 0.1438, 0.729, 0.0251], ["H", "4e", 0.2105, 0.732, 0.3272], ["H", "4e", 0.2936, 0.3126, 0.4724], ["H", "4e", 0.3607, 0.1116, 0.3667], ["H", "4e", 0.4698, 0.4058, 0.147], ["O", "4e", 0.0858, 0.153, 0.745], ["O", "4e", 0.1582, 0.0621, 0.1107], ["N", "4e", 0.1225, 0.5609, 0.9513], ["S", "4e", 0.3876, 0.6038, 0.1008]], "relaxed_in": "r²SCAN+rVV10", "before_relaxation": {"source": "a measured one from the Crystallography Open Database", "space_group": "P2_1/c", "cell": {"a": 12.877, "b": 4.737, "c": 9.877, "beta": 112.04}, "sites": [["C", "4e", 0.1451, 0.1259, 0.2262], ["C", "4e", 0.201, 0.5667, 0.8592], ["C", "4e", 0.3166, 0.055, 0.4451], ["H", "4e", 0.0598, 0.5949, 0.8924], ["H", "4e", 0.1395, 0.0908, 0.498], ["H", "4e", 0.1533, 0.7135, 0.0133], ["H", "4e", 0.2084, 0.7417, 0.3265], ["H", "4e", 0.3073, 0.2456, 0.4747], ["H", "4e", 0.3574, 0.0677, 0.3804], ["H", "4e", 0.4867, 0.5518, 0.1826], ["O", "4e", 0.0873, 0.1754, 0.7403], ["O", "4e", 0.1676, 0.0741, 0.116], ["N", "4e", 0.1314, 0.5716, 0.9498], ["S", "4e", 0.4006, 0.6396, 0.1051]]}}, "values": {"formation_energy_eV_per_atom": -0.457, "energy_above_hull_meV_per_atom": 124, "cohesive_energy_eV_per_atom": 4.25, "band_gap_eV": 4.51, "gap_is_direct": false, "least_direct_gap_eV": 4.55, "density_g_per_cm3": 1.5, "volume_Å3_per_atom": 9.58, "magnetic_order": "none", "covalent_groups_of_non_metals_per_formula_unit": {"C3H7NO2S": 1}, "dimensions_of_bonding": 0, "is_polar": false, "nearest_neighbours_Å": {"H–N": 1.04, "C–H": 1.09, "C–O": 1.25, "H–S": 1.35}, "neighbours": {"C1": "2 O at 1.25 and 1.26 Å (126° apart) and 1 C at 1.53 Å", "C2": "1 H at 1.09 Å, 1 N at 1.48 Å and 2 C at 1.52 and 1.53 Å", "C3": "2 H at 1.09 Å (109° apart), 1 C at 1.52 Å and 1 S at 1.83 Å (C–C–S 112°)", "H1, H2 and H3": "1 N at 1.04 to 1.05 Å, facing 1 O at 1.70 to 1.74 Å (N–H···O 165 to 171°)", "H4, H5 and H6": "1 C at 1.09 Å", "H7": "1 S at 1.35 Å, facing 1 S at 2.91 Å (S–H···S 145°)", "O1 and O2": "1 C at 1.25 to 1.26 Å", "N": "3 H (1 at 1.04 and 2 at 1.05 Å) and 1 C at 1.48 Å", "S": "1 H at 1.35 Å and 1 C at 1.83 Å"}, "lowest_mixture_of_other_formulas": [{"formula": "H2O", "space_group": "R-3", "share_of_atoms": 0.286, "formation_energy_eV_per_atom": -1.067, "structure_is_from": "the Materials Project"}, {"formula": "(NH4)2CO3·H2O", "space_group": "Pnma", "share_of_atoms": 0.202, "formation_energy_eV_per_atom": -0.855, "structure_is_from": "OQMD"}, {"formula": "C", "share_of_atoms": 0.202}, {"formula": "(NH4)2S5", "space_group": "P2_1/c", "share_of_atoms": 0.179, "formation_energy_eV_per_atom": -0.3, "structure_is_from": "the Materials Project"}, {"formula": "(NH4)2S", "space_group": "Fm-3m", "share_of_atoms": 0.131, "formation_energy_eV_per_atom": -0.377, "structure_is_from": "OQMD"}], "energy_above_that_mixture_meV_per_atom": 124}, "measured": ["Measured at 298 K: a = 12.877 Å, b = 4.737 Å, c = 9.877 Å and β = 112.04° (Luger and Weber, Acta Crystallographica C, 1999; COD 2009193). The relaxed volume is 4.0% smaller. In the measured cell, the relaxed fractional coordinates put every atom but H within 0.24 Å of its measured place, and every H within 0.77 Å. A measured place of H is often rough, above all where it was found with X-rays, which hardly see H and put it too near the atom that it is bonded to.", "Measured: volume 9.97 Å³/atom (298 K, diffraction)."], "notes_on_the_results": {"notes": ["DFT reaches this structure both by itself and after a learned potential has taken the relaxation's first steps. No distortion of lower symmetry was looked for, except any that an order of spins or orbitals brings, so the crystal may be unstable against one.", "The strongest bonds, judged by their lengths, form separate C₃H₇O₂NS groups, and the shortest contact between those is H–O at 1.70 Å. Between atoms other than H it is O–N at 2.74 Å.", "Another structure of this formula, a measured one (COD 2206612) in space group P2_12_12_1, lies 5 meV per atom below the crystal, which counts as a tie, and its volume is about 4% smaller.", "The relaxed crystal is itself among the listed phases, and the Materials Project or the COD lists a sample in its space group.", "No moments survive from a start with parallel spins.", "The band gap is indirect, from Γ to a point near k = (0.25, 0, 0.35). The least direct gap lies at Γ. Here k is in the reciprocal axes of the conventional cell."]}, "run_times": {"relaxation_and_ground_state": ["The learned potential PET-MAD, first guess at the structure, which DFT may not use (56 atoms): 25 s on 4 vCPUs (AMD EPYC).", "r²SCAN+rVV10 single point, 2 runs (56 atoms, 18 k-points, spin-polarised): 12 to 14 s each on 16 vCPUs (Intel Xeon).", "r²SCAN+rVV10 relaxation, 3 runs (56 atoms): from 12 s (12 k-points, 13 steps) to 24 s (18 k-points, 13 steps) on 16 vCPUs, summing to 57 s.", "r²SCAN+rVV10 single point with band energies, 3 runs (56 atoms, 18 k-points): from 5 s (bands at 11 k-points) to 19 s (bands at 73 k-points) on 16 vCPUs, summing to 36 s.", "Together these used 33 vCPU-minutes."]}}